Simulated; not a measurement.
{"pair": "Cd–Xe", "atomic_numbers": [48, 54], "series": ["Short-range repulsion between Cd and another atom", "Short-range repulsion between Xe and another atom"], "about": "The energy of two neutral atoms as they're pushed together, over that of the separate atoms in the same method. It sets how an ion scatters and slows in plasma etching, sputtering and implantation. Each value is that of the lowest electronic state found with the nuclei at rest. A real collision can be too fast to stay in that state, and can eject electrons, and in a solid the neighbours change the last few eV.", "method": "All-electron calculations in PySCF, spin-unrestricted, with scalar relativity (spin-free X2C), Gaussian nuclei, density fitting and no spin–orbit coupling. The basis is Dyall's uncontracted all-electron triple-zeta one, to which we added even-tempered diffuse functions, and d and f functions in its gaps. It has no counterpoise correction. Of the functionals, r²SCAN is the main one, and only ωB97M-V has a term for dispersion.", "search": "At each distance r²SCAN searched the spins and the numbers of filled σ, π, δ and φ orbitals, in the like double-zeta basis, with real orbitals and the symmetry C2v. It moved one electron at a time, tried the neighbouring distances' configurations and orbitals, and tried opposite spins on the two atoms. The other methods ranked up to twelve of its configurations within 2 eV of its lowest, in that basis. Its own lowest few and each of theirs were then run in the triple-zeta basis, where each method gives its lowest. They all start from r²SCAN's orbitals, so they can miss a state that it puts higher or lacks, as where Hartree–Fock would part the two spins further, or slide into another of the same symmetry. No solution's stability was tested, so one may be a saddle point, and too high. For each free atom, up to eight within 2 eV were run in every method. A d-block atom was also run from every high-spin filling of its s and d orbitals, and of their hybrids. Under about 100 eV, Hartree–Fock then made a like search of its own for the pair, and gives the lower of its two results. MP2 and CCSD(T) weren't run on that search's states.", "correlated_methods": "CCSD(T) is unrestricted MP2 in the triple-zeta basis, plus the difference between CCSD(T) and MP2 in the double-zeta one, without its highest empty orbitals. For the pair it's the lowest over the configurations that are lowest in r²SCAN, ωB97M-V or MP2. A run with an amplitude over 0.6 has broken down, and isn't counted, for the pair or for an atom. CCSD(T) also needs the same Hartree–Fock determinant in both bases. So under 100 eV it isn't given where a jump in the difference between their MP2 correlation energies suggests otherwise, as at about 0.2% of points. MP2 and CCSD(T) correlate the outer 36 of the 102 electrons, and are given only at distances where a gap still lies between those and the rest. In MP2 tests of four heavy pairs that freeze shallow shells, that raised the repulsion by up to 4% at 20 to 110 eV, and by up to 16% at a few eV.", "formulas": "ZBL, Kr–C and Molière aren't calculations of this pair. They're the general screened Coulomb formulas that simulators of sputtering and implantation use, with the last two on Firsov's screening length, as in SDTrimSP's manual (Mutzke et al., report IPP 2019-02).", "numerical_checks": "A sample of 89 pairs was searched again, about twice as widely. Atoms with open d shells are the hardest to search, and there is one such atom in 39 of those pairs, and two in 14. Of the sample's 1845 distances, the second search was over 0.05 eV lower at 5 (at worst by 0.08 eV, for Mg–La at 2.2 Å, or 4% of its energy of 2.11 eV), and the first at 4 (at worst by 0.12 eV, for Br–Zr at 2 Å, or 7.1% of its energy of -1.67 eV). At 24 test geometries of 12 pairs, a much finer grid, exact integrals on the same density, and dropping fewer nearly dependent functions each moved r²SCAN's repulsion by at most 0.004 eV, and at most 0.7%.", "lab_check": "This sort of pair hasn't been checked against measurements, which we have only for pairs of noble gases. Pairs of noble gases missed our check against 26 curves of 14 pairs, which were fitted to the scattering of fast beams between 1954 and 1974, and mostly come from one review (Leonas, Sov. Phys. Usp. 15, 266 (1973)). At the middles of those curves, from 0.4 to 78 eV, r²SCAN's closest approach is off by a mean 5.4% (the mark was 5%, the signed mean is +3.7% and the worst 13%), CCSD(T)'s by 5.4% and the ZBL formula's by 9.7%. In its changes between pairs, of a mean 0.61 Å, r²SCAN is off by 21% (the mark was a third), with the right sign in 219 of the 222 over 0.1 Å.", "free_atoms_in_r²SCAN": {"Cd": {"spin": 0, "highest_filled_level_eV": -5.84}, "Xe": {"spin": 0, "highest_filled_level_eV": -8.59}}, "energies_eV": [{"distance_Å": 0.35, "r²SCAN": 9455.2, "LDA": 9428.9, "PBE0": 9449.3, "ωB97M-V": 9455.0, "Hartree–Fock": 9469.5, "ZBL": 9865.9, "Kr–C": 9079.7, "Molière": 10280.9}, {"distance_Å": 0.4, "r²SCAN": 6597.5, "LDA": 6576.2, "PBE0": 6593.9, "ωB97M-V": 6598.5, "Hartree–Fock": 6612.6, "ZBL": 6799.7, "Kr–C": 6212.5, "Molière": 7357.1}, {"distance_Å": 0.45, "r²SCAN": 4786.4, "LDA": 4767.1, "PBE0": 4783.9, "ωB97M-V": 4788.1, "Hartree–Fock": 4805.2, "ZBL": 4818.9, "Kr–C": 4365.1, "Molière": 5377.3}, {"distance_Å": 0.5, "r²SCAN": 3549.3, "LDA": 3531.2, "PBE0": 3547.2, "ωB97M-V": 3551.2, "Hartree–Fock": 3570.2, "ZBL": 3493.2, "Kr–C": 3135.1, "Molière": 3991.8}, {"distance_Å": 0.6, "r²SCAN": 2009.0, "LDA": 1994.8, "PBE0": 2007.9, "ωB97M-V": 2011.6, "Hartree–Fock": 2027.9, "ZBL": 1934.5, "Kr–C": 1704.3, "Molière": 2273.6}, {"distance_Å": 0.7, "r²SCAN": 1177.0, "LDA": 1166.7, "PBE0": 1176.8, "ωB97M-V": 1179.7, "Hartree–Fock": 1192.8, "ZBL": 1129.3, "Kr–C": 977.1, "Molière": 1335.3}, {"distance_Å": 0.8, "r²SCAN": 737.5, "LDA": 728.9, "PBE0": 737.5, "ωB97M-V": 740.0, "Hartree–Fock": 750.9, "ZBL": 685.6, "Kr–C": 582.0, "Molière": 801.2}, {"distance_Å": 0.9, "r²SCAN": 472.1, "LDA": 465.1, "PBE0": 471.9, "ωB97M-V": 473.9, "Hartree–Fock": 483.3, "MP2": 473.5, "CCSD(T)": 475.9, "ZBL": 429.4, "Kr–C": 356.5, "Molière": 488.5}, {"distance_Å": 1.0, "r²SCAN": 300.5, "LDA": 295.3, "PBE0": 300.2, "ωB97M-V": 301.6, "Hartree–Fock": 308.0, "MP2": 301.0, "CCSD(T)": 302.7, "ZBL": 276.0, "Kr–C": 222.9, "Molière": 301.6}, {"distance_Å": 1.1, "r²SCAN": 193.2, "LDA": 189.3, "PBE0": 193.0, "ωB97M-V": 193.9, "Hartree–Fock": 198.3, "MP2": 193.2, "CCSD(T)": 194.4, "ZBL": 181.5, "Kr–C": 141.5, "Molière": 188.1}, {"distance_Å": 1.2, "r²SCAN": 126.5, "LDA": 123.5, "PBE0": 126.4, "ωB97M-V": 127.0, "Hartree–Fock": 130.2, "MP2": 126.2, "CCSD(T)": 127.2, "ZBL": 121.8, "Kr–C": 90.93, "Molière": 118.3}, {"distance_Å": 1.3, "r²SCAN": 84.65, "LDA": 82.24, "PBE0": 84.6, "ωB97M-V": 85.04, "Hartree–Fock": 87.53, "MP2": 84.19, "CCSD(T)": 85.01, "ZBL": 83.24, "Kr–C": 58.96, "Molière": 74.91}, {"distance_Å": 1.4, "r²SCAN": 57.77, "LDA": 55.76, "PBE0": 57.76, "ωB97M-V": 58.07, "Hartree–Fock": 60.17, "MP2": 57.24, "CCSD(T)": 57.98, "ZBL": 57.86, "Kr–C": 38.51, "Molière": 47.72}, {"distance_Å": 1.5, "r²SCAN": 40.07, "LDA": 38.36, "PBE0": 40.09, "ωB97M-V": 40.32, "Hartree–Fock": 42.16, "MP2": 39.54, "CCSD(T)": 40.22, "ZBL": 40.84, "Kr–C": 25.31, "Molière": 30.55}, {"distance_Å": 1.6, "r²SCAN": 28.16, "LDA": 26.67, "PBE0": 28.19, "ωB97M-V": 28.36, "Hartree–Fock": 30.02, "MP2": 27.67, "CCSD(T)": 28.28, "ZBL": 29.23, "Kr–C": 16.72, "Molière": 19.65}, {"distance_Å": 1.8, "r²SCAN": 14.33, "LDA": 13.19, "PBE0": 14.38, "ωB97M-V": 14.47, "Hartree–Fock": 15.8, "MP2": 13.97, "CCSD(T)": 14.44, "ZBL": 15.51, "Kr–C": 7.383, "Molière": 8.22}, {"distance_Å": 2.0, "r²SCAN": 7.542, "LDA": 6.684, "PBE0": 7.612, "ωB97M-V": 7.653, "Hartree–Fock": 8.703, "MP2": 7.32, "CCSD(T)": 7.658, "ZBL": 8.561, "Kr–C": 3.303, "Molière": 3.482}, {"distance_Å": 2.2, "r²SCAN": 4.1, "LDA": 3.45, "PBE0": 4.177, "ωB97M-V": 4.192, "Hartree–Fock": 5.016, "MP2": 3.976, "CCSD(T)": 4.214, "ZBL": 4.868, "Kr–C": 1.493, "Molière": 1.49}, {"distance_Å": 2.4, "r²SCAN": 2.284, "LDA": 1.788, "PBE0": 2.362, "ωB97M-V": 2.365, "Hartree–Fock": 3.018, "MP2": 2.216, "CCSD(T)": 2.391, "ZBL": 2.831, "Kr–C": 0.681, "Molière": 0.643}, {"distance_Å": 2.6, "r²SCAN": 1.288, "LDA": 0.906, "PBE0": 1.358, "ωB97M-V": 1.354, "Hartree–Fock": 1.88, "MP2": 1.243, "CCSD(T)": 1.379, "ZBL": 1.674, "Kr–C": 0.313, "Molière": 0.279}, {"distance_Å": 2.8, "r²SCAN": 0.725, "LDA": 0.428, "PBE0": 0.784, "ωB97M-V": 0.773, "Hartree–Fock": 1.198, "MP2": 0.684, "CCSD(T)": 0.796, "ZBL": 1.003, "Kr–C": 0.144, "Molière": 0.122}, {"distance_Å": 3.0, "r²SCAN": 0.402, "LDA": 0.171, "PBE0": 0.448, "ωB97M-V": 0.43, "Hartree–Fock": 0.773, "MP2": 0.359, "CCSD(T)": 0.452, "ZBL": 0.606, "Kr–C": 0.067, "Molière": 0.054}, {"distance_Å": 3.25, "r²SCAN": 0.184, "LDA": 0.015, "PBE0": 0.216, "ωB97M-V": 0.192, "Hartree–Fock": 0.45, "MP2": 0.138, "CCSD(T)": 0.211, "ZBL": 0.327, "Kr–C": 0.026, "Molière": 0.019}, {"distance_Å": 3.5, "r²SCAN": 0.076, "LDA": -0.046, "PBE0": 0.097, "ωB97M-V": 0.071, "Hartree–Fock": 0.261, "MP2": 0.031, "CCSD(T)": 0.087, "ZBL": 0.178, "Kr–C": 0.01, "Molière": 0.007}, {"distance_Å": 3.75, "r²SCAN": 0.025, "LDA": -0.062, "PBE0": 0.039, "ωB97M-V": 0.014, "Hartree–Fock": 0.15, "MP2": -0.016, "CCSD(T)": 0.026, "ZBL": 0.097, "Kr–C": 0.004, "Molière": 0.003}], "closest_approach": {"about": "The turning point of a head-on collision with that energy in the centre-of-mass frame, by interpolating each method's energies.", "values": [{"energy_eV": 1, "distance_Å": {"r²SCAN": 2.688, "LDA": 2.572, "PBE0": 2.712, "ωB97M-V": 2.709, "Hartree–Fock": 2.882, "MP2": 2.674, "CCSD(T)": 2.717, "ZBL": 2.801, "Kr–C": 2.302, "Molière": 2.295}, "formulas'_errors_in_%_of_r²SCAN's_distance": {"ZBL": 4.2, "Kr–C": -14.4, "Molière": -14.6}, "of_the_methods_but_Hartree–Fock": {"spread_in_%_of_r²SCAN's_distance": 5.4, "against_ZBL": "all stop the atoms closer together"}}, {"energy_eV": 3, "distance_Å": {"r²SCAN": 2.306, "LDA": 2.243, "PBE0": 2.315, "ωB97M-V": 2.316, "Hartree–Fock": 2.402, "MP2": 2.296, "CCSD(T)": 2.319, "ZBL": 2.378, "Kr–C": 2.024, "Molière": 2.035}, "formulas'_errors_in_%_of_r²SCAN's_distance": {"ZBL": 3.1, "Kr–C": -12.2, "Molière": -11.8}, "of_the_methods_but_Hartree–Fock": {"spread_in_%_of_r²SCAN's_distance": 3.3, "against_ZBL": "all stop the atoms closer together"}}, {"energy_eV": 10, "distance_Å": {"r²SCAN": 1.911, "LDA": 1.881, "PBE0": 1.913, "ωB97M-V": 1.915, "Hartree–Fock": 1.952, "MP2": 1.902, "CCSD(T)": 1.914, "ZBL": 1.947, "Kr–C": 1.725, "Molière": 1.755}, "formulas'_errors_in_%_of_r²SCAN's_distance": {"ZBL": 1.9, "Kr–C": -9.7, "Molière": -8.2}, "of_the_methods_but_Hartree–Fock": {"spread_in_%_of_r²SCAN's_distance": 1.8, "against_ZBL": "all stop the atoms closer together"}}, {"energy_eV": 30, "distance_Å": {"r²SCAN": 1.582, "LDA": 1.567, "PBE0": 1.582, "ωB97M-V": 1.584, "Hartree–Fock": 1.6, "MP2": 1.577, "CCSD(T)": 1.583, "ZBL": 1.592, "Kr–C": 1.459, "Molière": 1.504}, "formulas'_errors_in_%_of_r²SCAN's_distance": {"ZBL": 0.6, "Kr–C": -7.7, "Molière": -4.9}, "of_the_methods_but_Hartree–Fock": {"spread_in_%_of_r²SCAN's_distance": 1.0, "against_ZBL": "all stop the atoms closer together"}}, {"energy_eV": 100, "distance_Å": {"r²SCAN": 1.258, "LDA": 1.251, "PBE0": 1.258, "ωB97M-V": 1.259, "Hartree–Fock": 1.266, "MP2": 1.257, "CCSD(T)": 1.259, "ZBL": 1.251, "Kr–C": 1.178, "Molière": 1.237}, "formulas'_errors_in_%_of_r²SCAN's_distance": {"ZBL": -0.5, "Kr–C": -6.3, "Molière": -1.7}, "of_the_methods_but_Hartree–Fock": {"spread_in_%_of_r²SCAN's_distance": 0.6, "against_ZBL": "all stop the atoms farther apart"}}, {"energy_eV": 300, "distance_Å": {"r²SCAN": 1.0, "LDA": 0.996, "PBE0": 1.0, "ωB97M-V": 1.001, "Hartree–Fock": 1.006, "MP2": 1.001, "CCSD(T)": 1.002, "ZBL": 0.981, "Kr–C": 0.936, "Molière": 1.001}, "formulas'_errors_in_%_of_r²SCAN's_distance": {"ZBL": -2.0, "Kr–C": -6.4, "Molière": 0.1}, "of_the_methods_but_Hartree–Fock": {"spread_in_%_of_r²SCAN's_distance": 0.6, "against_ZBL": "all stop the atoms farther apart"}}, {"energy_eV": 1000, "distance_Å": {"r²SCAN": 0.734, "LDA": 0.732, "PBE0": 0.734, "ωB97M-V": 0.734, "Hartree–Fock": 0.737, "ZBL": 0.724, "Kr–C": 0.696, "Molière": 0.756}, "formulas'_errors_in_%_of_r²SCAN's_distance": {"ZBL": -1.4, "Kr–C": -5.2, "Molière": 3.1}, "of_the_methods_but_Hartree–Fock": {"spread_in_%_of_r²SCAN's_distance": 0.4, "against_ZBL": "all stop the atoms farther apart"}}, {"energy_eV": 3000, "distance_Å": {"r²SCAN": 0.529, "LDA": 0.528, "PBE0": 0.529, "ωB97M-V": 0.529, "Hartree–Fock": 0.53, "ZBL": 0.525, "Kr–C": 0.507, "Molière": 0.55}, "formulas'_errors_in_%_of_r²SCAN's_distance": {"ZBL": -0.8, "Kr–C": -4.1, "Molière": 4.0}, "of_the_methods_but_Hartree–Fock": {"spread_in_%_of_r²SCAN's_distance": 0.2, "against_ZBL": "all stop the atoms farther apart"}}]}, "momentum_transfer_cross_section": {"about": "The classical scattering integral of 1 − cos θ over the impact area, at that energy in the centre-of-mass frame, by our own quadrature. A calculated curve counts only where it's positive, so the pair's attraction is left out. The nuclear stopping is the energy that the moving atom loses to one at rest, integrated over the impact area, and so is that area times half its loss in a head-on collision. It's for the elements' mean masses, and leaves out electronic stopping.", "values": [{"energy_eV": 100, "area_Å²": {"r²SCAN": 5.69, "LDA": 5.62, "PBE0": 5.68, "ωB97M-V": 5.7, "Hartree–Fock": 5.76, "MP2": 5.67, "CCSD(T)": 5.69, "ZBL": 5.67, "Kr–C": 4.96, "Molière": 5.39}, "formulas'_errors_in_%_of_r²SCAN's_area": {"ZBL": -0.3, "Kr–C": -12.7, "Molière": -5.1}, "nuclear_stopping": {"Cd on Xe": {"energy_in_the_laboratory_eV": 186, "eV_Å²": {"r²SCAN": 525.0, "ZBL": 523.0}}, "Xe on Cd": {"energy_in_the_laboratory_eV": 217, "eV_Å²": {"r²SCAN": 613.0, "ZBL": 611.0}}}}, {"energy_eV": 300, "area_Å²": {"r²SCAN": 3.65, "LDA": 3.63, "PBE0": 3.65, "ωB97M-V": 3.66, "Hartree–Fock": 3.69, "MP2": 3.65, "CCSD(T)": 3.66, "ZBL": 3.55, "Kr–C": 3.22, "Molière": 3.63}, "formulas'_errors_in_%_of_r²SCAN's_area": {"ZBL": -2.8, "Kr–C": -11.9, "Molière": -0.7}, "nuclear_stopping": {"Cd on Xe": {"energy_in_the_laboratory_eV": 557, "eV_Å²": {"r²SCAN": 1010.0, "ZBL": 983.0}}, "Xe on Cd": {"energy_in_the_laboratory_eV": 650, "eV_Å²": {"r²SCAN": 1180.0, "ZBL": 1150.0}}}}, {"energy_eV": 1000, "area_Å²": {"r²SCAN": 2.08, "LDA": 2.07, "PBE0": 2.08, "ωB97M-V": 2.09, "Hartree–Fock": 2.1, "ZBL": 2.0, "Kr–C": 1.84, "Molière": 2.16}, "formulas'_errors_in_%_of_r²SCAN's_area": {"ZBL": -4.1, "Kr–C": -11.5, "Molière": 3.6}, "nuclear_stopping": {"Cd on Xe": {"energy_in_the_laboratory_eV": 1856, "eV_Å²": {"r²SCAN": 1920.0, "ZBL": 1840.0}}, "Xe on Cd": {"energy_in_the_laboratory_eV": 2168, "eV_Å²": {"r²SCAN": 2240.0, "ZBL": 2150.0}}}}, {"energy_eV": 3000, "area_Å²": {"r²SCAN": 1.12, "LDA": 1.11, "PBE0": 1.12, "ωB97M-V": 1.12, "Hartree–Fock": 1.12, "ZBL": 1.09, "Kr–C": 1.01, "Molière": 1.2}, "formulas'_errors_in_%_of_r²SCAN's_area": {"ZBL": -2.3, "Kr–C": -9.1, "Molière": 7.8}, "nuclear_stopping": {"Cd on Xe": {"energy_in_the_laboratory_eV": 5569, "eV_Å²": {"r²SCAN": 3090.0, "ZBL": 3020.0}}, "Xe on Cd": {"energy_in_the_laboratory_eV": 6504, "eV_Å²": {"r²SCAN": 3610.0, "ZBL": 3530.0}}}}]}, "electronic_states": {"about": "In r²SCAN. The screening is the energy as a share of the bare nuclei's repulsion. The spin is the excess of electrons with one spin over those with the other, or 2S. Where S² is well over S(S + 1), the determinant mixes several spin states, and its spin needn't be the true ground state's. Other methods' spins are given where their lowest configuration's differs. A dipole is positive if the second atom's end is. The next configuration's energy is over the lowest's, and is given only where one that was run lies within 1 eV. It has to differ in its numbers of σ, π, δ or φ electrons, or of doubly filled orbitals.", "values": [{"distance_Å": 0.35, "screening": 0.0887, "electrons": "38 σ, 40 π, 20 δ, 4 φ", "spin": 0, "S²": 0.0, "highest_filled_level_eV": -6.03, "dipole_D": 0.14, "starts_tried": 4}, {"distance_Å": 0.4, "screening": 0.0707, "electrons": "38 σ, 40 π, 20 δ, 4 φ", "spin": 0, "S²": 0.0, "highest_filled_level_eV": -5.88, "dipole_D": 0.52, "starts_tried": 5}, {"distance_Å": 0.45, "screening": 0.0577, "electrons": "38 σ, 40 π, 20 δ, 4 φ", "spin": 0, "S²": 0.0, "highest_filled_level_eV": -4.98, "dipole_D": 2.03, "starts_tried": 9}, {"distance_Å": 0.5, "screening": 0.0475, "electrons": "38 σ, 40 π, 20 δ, 4 φ", "spin": 0, "S²": 0.0, "highest_filled_level_eV": -4.69, "dipole_D": 3.1, "next_configuration_eV": 0.86, "starts_tried": 16}, {"distance_Å": 0.6, "screening": 0.0323, "electrons": "38 σ, 42 π, 20 δ, 2 φ", "spin": 2, "S²": 3.01, "highest_filled_level_eV": -3.75, "dipole_D": -1.74, "spin_in_other_methods": {"LDA": 4, "PBE0": 4, "ωB97M-V": 4, "Hartree–Fock": 4}, "next_configuration_eV": 0.18, "starts_tried": 28}, {"distance_Å": 0.7, "screening": 0.0221, "electrons": "39 σ, 45 π, 18 δ", "spin": 4, "S²": 6.01, "highest_filled_level_eV": -3.67, "dipole_D": 1.31, "next_configuration_eV": 0.78, "starts_tried": 35}, {"distance_Å": 0.8, "screening": 0.0158, "electrons": "40 σ, 45 π, 17 δ", "spin": 2, "S²": 2.08, "highest_filled_level_eV": -2.66, "dipole_D": -0.34, "spin_in_other_methods": {"Hartree–Fock": 4}, "next_configuration_eV": 0.04, "starts_tried": 26}, {"distance_Å": 0.9, "screening": 0.0114, "electrons": "42 σ, 44 π, 16 δ", "spin": 0, "S²": 0.0, "highest_filled_level_eV": -2.67, "dipole_D": -0.23, "next_configuration_eV": 0.49, "starts_tried": 16}, {"distance_Å": 1.0, "screening": 0.00805, "electrons": "42 σ, 44 π, 16 δ", "spin": 0, "S²": 0.0, "highest_filled_level_eV": -2.94, "dipole_D": 2.03, "starts_tried": 14}, {"distance_Å": 1.1, "screening": 0.00569, "electrons": "42 σ, 44 π, 16 δ", "spin": 0, "S²": 0.0, "highest_filled_level_eV": -3.21, "dipole_D": 3.2, "starts_tried": 8}, {"distance_Å": 1.2, "screening": 0.00407, "electrons": "42 σ, 44 π, 16 δ", "spin": 0, "S²": 0.0, "highest_filled_level_eV": -3.36, "dipole_D": 3.8, "starts_tried": 8}, {"distance_Å": 1.3, "screening": 0.00295, "electrons": "42 σ, 44 π, 16 δ", "spin": 0, "S²": 0.0, "highest_filled_level_eV": -3.45, "dipole_D": 4.14, "starts_tried": 8}, {"distance_Å": 1.4, "screening": 0.00217, "electrons": "42 σ, 44 π, 16 δ", "spin": 0, "S²": 0.0, "highest_filled_level_eV": -3.5, "dipole_D": 4.37, "starts_tried": 8}, {"distance_Å": 1.5, "screening": 0.00161, "electrons": "42 σ, 44 π, 16 δ", "spin": 0, "S²": 0.0, "highest_filled_level_eV": -3.54, "dipole_D": 4.56, "starts_tried": 8}, {"distance_Å": 1.6, "screening": 0.00121, "electrons": "42 σ, 44 π, 16 δ", "spin": 0, "S²": 0.0, "highest_filled_level_eV": -3.58, "dipole_D": 4.7, "starts_tried": 8}, {"distance_Å": 1.8, "screening": 0.000691, "electrons": "42 σ, 44 π, 16 δ", "spin": 0, "S²": 0.0, "highest_filled_level_eV": -3.7, "dipole_D": 4.83, "starts_tried": 8}, {"distance_Å": 2.0, "screening": 0.000404, "electrons": "42 σ, 44 π, 16 δ", "spin": 0, "S²": 0.0, "highest_filled_level_eV": -3.88, "dipole_D": 4.66, "starts_tried": 8}, {"distance_Å": 2.2, "screening": 0.000242, "electrons": "42 σ, 44 π, 16 δ", "spin": 0, "S²": 0.0, "highest_filled_level_eV": -4.13, "dipole_D": 4.23, "starts_tried": 7}, {"distance_Å": 2.4, "screening": 0.000147, "electrons": "42 σ, 44 π, 16 δ", "spin": 0, "S²": 0.0, "highest_filled_level_eV": -4.41, "dipole_D": 3.62, "starts_tried": 7}, {"distance_Å": 2.6, "screening": 8.97e-05, "electrons": "42 σ, 44 π, 16 δ", "spin": 0, "S²": 0.0, "highest_filled_level_eV": -4.69, "dipole_D": 2.95, "starts_tried": 7}, {"distance_Å": 2.8, "screening": 5.44e-05, "electrons": "42 σ, 44 π, 16 δ", "spin": 0, "S²": 0.0, "highest_filled_level_eV": -4.95, "dipole_D": 2.31, "starts_tried": 6}, {"distance_Å": 3.0, "screening": 3.23e-05, "electrons": "42 σ, 44 π, 16 δ", "spin": 0, "S²": 0.0, "highest_filled_level_eV": -5.18, "dipole_D": 1.75, "starts_tried": 5}, {"distance_Å": 3.25, "screening": 1.6e-05, "electrons": "42 σ, 44 π, 16 δ", "spin": 0, "S²": 0.0, "highest_filled_level_eV": -5.4, "dipole_D": 1.19, "starts_tried": 5}, {"distance_Å": 3.5, "screening": 7.14e-06, "electrons": "42 σ, 44 π, 16 δ", "spin": 0, "S²": 0.0, "highest_filled_level_eV": -5.57, "dipole_D": 0.77, "starts_tried": 5}, {"distance_Å": 3.75, "screening": 2.54e-06, "electrons": "42 σ, 44 π, 16 δ", "spin": 0, "S²": 0.0, "highest_filled_level_eV": -5.68, "dipole_D": 0.49, "starts_tried": 5}]}, "convergence_with_the_basis": [{"distance_Å": 0.5, "r²SCAN_eV": {"double_zeta": 3597.0, "triple_zeta": 3549.3, "quadruple_zeta": 3523.3}, "triple_over_quadruple_in_%": 0.7}, {"distance_Å": 1.0, "r²SCAN_eV": {"double_zeta": 305.0, "triple_zeta": 300.5, "quadruple_zeta": 299.5}, "triple_over_quadruple_in_%": 0.3}, {"distance_Å": 1.6, "r²SCAN_eV": {"double_zeta": 28.65, "triple_zeta": 28.16, "quadruple_zeta": 28.0}, "triple_over_quadruple_in_%": 0.6}, {"distance_Å": 2.4, "r²SCAN_eV": {"double_zeta": 2.321, "triple_zeta": 2.284, "quadruple_zeta": 2.272}, "triple_over_quadruple_in_%": 0.5}], "against_VASP": {"about": "How close VASP's PAW files can come. These are other runs than those above: r²SCAN without spin and with Fermi smearing of 0.3 eV, for the pair and its atoms, so that both codes treat spin and occupations alike. The values are free energies. VASP had its PBE-made files, a cubic box of 11 Å and the stated cutoff. Its error is against PySCF with all electrons, and includes those of its frozen cores, its overlapping spheres, its cutoff and its box, and that of PySCF's basis. The box's reached 3.5% in tests with Cs, at 3 eV. VASP's error is given as a percentage only where the all-electron repulsion is over 3 eV. A null is a run that didn't converge or finish, as VASP's may not where its spheres overlap far.", "values": [{"distance_Å": 1.1, "all_electrons_eV": 193.1, "VASP_eV": {"Cd and Xe at 400 eV": 218.8, "Cd_sv_GW and Xe_sv_GW at 900 eV": 207.7}, "error_in_%": {"Cd and Xe at 400 eV": 13.3, "Cd_sv_GW and Xe_sv_GW at 900 eV": 7.6}}, {"distance_Å": 1.2, "all_electrons_eV": 126.5, "VASP_eV": {"Cd and Xe at 400 eV": 150.9, "Cd_sv_GW and Xe_sv_GW at 900 eV": 136.5}, "error_in_%": {"Cd and Xe at 400 eV": 19.3, "Cd_sv_GW and Xe_sv_GW at 900 eV": 7.9}}, {"distance_Å": 1.3, "all_electrons_eV": 84.61, "VASP_eV": {"Cd and Xe at 400 eV": 103.5, "Cd_sv_GW and Xe_sv_GW at 900 eV": 90.95}, "error_in_%": {"Cd and Xe at 400 eV": 22.4, "Cd_sv_GW and Xe_sv_GW at 900 eV": 7.5}}, {"distance_Å": 1.4, "all_electrons_eV": 57.73, "VASP_eV": {"Cd and Xe at 400 eV": 70.86, "Cd_sv_GW and Xe_sv_GW at 900 eV": 60.93}, "error_in_%": {"Cd and Xe at 400 eV": 22.7, "Cd_sv_GW and Xe_sv_GW at 900 eV": 5.5}}, {"distance_Å": 1.5, "all_electrons_eV": 40.04, "VASP_eV": {"Cd and Xe at 400 eV": 48.54, "Cd_sv_GW and Xe_sv_GW at 900 eV": 41.27}, "error_in_%": {"Cd and Xe at 400 eV": 21.2, "Cd_sv_GW and Xe_sv_GW at 900 eV": 3.1}}, {"distance_Å": 1.6, "all_electrons_eV": 28.12, "VASP_eV": {"Cd and Xe at 400 eV": 33.39, "Cd_sv_GW and Xe_sv_GW at 900 eV": 28.48}, "error_in_%": {"Cd and Xe at 400 eV": 18.7, "Cd_sv_GW and Xe_sv_GW at 900 eV": 1.3}}, {"distance_Å": 1.8, "all_electrons_eV": 14.3, "VASP_eV": {"Cd and Xe at 400 eV": 16.21, "Cd_sv_GW and Xe_sv_GW at 900 eV": 14.27}, "error_in_%": {"Cd and Xe at 400 eV": 13.3, "Cd_sv_GW and Xe_sv_GW at 900 eV": -0.2}}, {"distance_Å": 2.0, "all_electrons_eV": 7.525, "VASP_eV": {"Cd and Xe at 400 eV": 8.239, "Cd_sv_GW and Xe_sv_GW at 900 eV": 7.48}, "error_in_%": {"Cd and Xe at 400 eV": 9.5, "Cd_sv_GW and Xe_sv_GW at 900 eV": -0.6}}, {"distance_Å": 2.2, "all_electrons_eV": 4.09, "VASP_eV": {"Cd and Xe at 400 eV": 4.377, "Cd_sv_GW and Xe_sv_GW at 900 eV": 4.061}, "error_in_%": {"Cd and Xe at 400 eV": 7.0, "Cd_sv_GW and Xe_sv_GW at 900 eV": -0.7}}, {"distance_Å": 2.4, "all_electrons_eV": 2.279, "VASP_eV": {"Cd and Xe at 400 eV": 2.402, "Cd_sv_GW and Xe_sv_GW at 900 eV": 2.26}}]}, "run_times": ["a free atom's levels in PySCF, in r²SCAN and then Hartree–Fock, to choose its frozen core, 2 runs (1 atoms): 3 to 4 s each on 16 vCPUs (AMD EPYC).", "all-electron runs of a free atom in PySCF: a search of its configurations in r²SCAN, and then LDA, PBE0, ωB97M-V, Hartree–Fock, MP2 and CCSD(T), 2 runs (1 atoms): 17 to 33 s each on 16 vCPUs (AMD EPYC).", "all-electron runs of the pair at each distance in PySCF: a search of its configurations in r²SCAN, and then LDA, PBE0, ωB97M-V, Hartree–Fock, MP2 and CCSD(T) (2 atoms): 6,529 s on 32 vCPUs (AMD EPYC).", "a search of the pair's configurations, in all-electron Hartree–Fock in PySCF (2 atoms): 596 s on 32 vCPUs (AMD EPYC).", "all-electron r²SCAN single points without spin in PySCF, of the pair and its atoms (2 atoms): 139 s on 16 vCPUs (AMD EPYC)."]}